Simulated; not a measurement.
{"formula": "Y6MnSi2S14", "space_group": "P3", "property": "Bader charges", "method": {"name": "r²SCAN, with Bader's analysis of the density", "program": "our DFT code", "known_error": "In our tests on over 100 crystals, our DFT code's and VASP's mean charges of an element differed by 0.01 e in the median, and by about 0.3 e at most, in perchlorates, where our DFT code's match a calculation with all the electrons."}, "notes": ["Sites are numbered by element in the order of the structure's list, and are given only where an element's atoms differ by 0.05 e or more.", "A Bader charge is not an oxidation state: in a salt it's usually smaller, and in an alloy it also counts how the atoms share the space.", "Our own script averages the atoms' charges, and gives any maximum of the density on a bond between two like atoms of a non-metal or metalloid to those atoms.", "The remaining notes are on the crystal's structure and ground state.", "r²SCAN can choose the wrong magnetic order, or give one to a crystal that really has none."], "caution": "The crystal's structure or ground state is in some doubt; see the notes after the results.", "values": {"mean_charges_e": {"Y": 2.05, "Mn": 1.22, "Si": 2.72, "S": -1.36}, "charges_of_unlike_sites_e": {"S1": -1.41, "S2": -1.41, "S3": -1.32, "S4": -1.37, "S5": -1.32, "S6": -1.37}, "mean_basin_volumes_Å3": {"Y": 14.5, "Mn": 10.9, "Si": 5.3, "S": 26.4}}, "structure": {"cell": {"a": 9.864, "c": 5.675}, "sites": [["Y", "3d", 0.1296, 0.3573, 0], ["Y", "3d", 0.3586, 0.229, 0.5053], ["Mn", "1a", 0, 0, 0.2815], ["Si", "1b", "1/3", "2/3", 0.4115], ["Si", "1c", "2/3", "1/3", 0.9192], ["S", "1b", "1/3", "2/3", 0.7812], ["S", "1c", "2/3", "1/3", 0.2883], ["S", "3d", 0.0909, 0.2503, 0.527], ["S", "3d", 0.1066, 0.5841, 0.2637], ["S", "3d", 0.2498, 0.1569, 0.0433], ["S", "3d", 0.5222, 0.1069, 0.77]], "relaxed_in": "r²SCAN", "starting_structure": "a calculated one from the Materials Project"}, "ground_state": {"method": "r²SCAN", "program": "our DFT code", "energy_above_hull_meV_per_atom": 0, "magnetic_order": "antiferromagnetic"}, "notes_on_the_results": {"notes": ["The remaining notes are on the crystal's structure and ground state.", "Without a U, the gap in r²SCAN of a compound with moments on an open d shell can be several times too narrow."]}, "run_times": {"this_property": ["Our DFT code, r²SCAN single point with Bader charges (46 atoms, 64 k-points, spin-polarised): 3.2 min on 16 vCPUs (AMD EPYC)."]}}